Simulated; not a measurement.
{"formula": "GdYV2O8", "space_group": "I-4m2", "property": "lattice thermal conductivity", "of": {"temperature_K": 300}, "method": {"name": "the phonons' Boltzmann equation with three-phonon, four-phonon and isotope scattering but none by spins, and wave-like tunnelling between branches, on forces from r²SCAN", "program": "The DFT code, phono3py 4.13 and FourPhonon 1.3, with our own scripts for the force constants", "known_error": "In our test of r²SCAN near 300 K on 44 crystals that are bonded in three dimensions, it lay typically 13% above single crystals' measured values and 50% above polycrystals', and one in ten was off by a factor of 2. None of those was a metal or a magnet, or held hydrogen."}, "notes": ["Gd and Y are ordered here on sites with like surroundings, over which a real sample may mix them at random. The conductivity is the ordered model's. Scattering by disorder is left out, so the disordered alloy's may be several times lower, above all where it mixes unlike masses.", "The conductivity is a mean over directions, for the perfect lattice as it is at 0 K, whether or not that survives to this temperature.", "The force constants were fitted to the forces in 118 randomly displaced supercells, with Born charges found by perturbation theory with PBEsol+U, on the crystal as relaxed in that, with a U of 2.4 eV on V.", "The forces are those of the ferromagnetic state that was calculated, at 0 K. Heat that the spins carry is left out, and so is their scattering of phonons. That scattering would lower the lattice's part, above all where the spins are disordered. In our test at 300 K, MnF₂, MnO and MnTe, and NiO and Fe₂O₃ with a U, came out at 0.7 to 1.4 times their measured conductivities, but Cr₂O₃ at 3.4 times.", "The strongest bonds set the cubic forces' share, which says little of a loosely held atom.", "The carriers' medians are weighted by the heat that each mode carries, and that of the free path needn't be the product of the other two. These medians follow whichever modes still carry the heat, so more scattering can raise them.", "Branches are counted from the lowest at each wavevector.", "The phonons' mesh has 686 wavevectors, and a listed mode's share of the heat is that of all its equivalent wavevectors together. The modes nearest Γ also stand for the longer waves that the mesh misses, so their shares, and those of the lowest frequencies, depend on the mesh.", "Tunnelling between branches is in the conductivity, and is left out of the shares of the heat and of the medians.", "An element's sites are numbered in the order in which the structure lists them.", "The heat capacity and the diffusivity too are the vibrations' alone.", "Wavevectors q are in the reciprocal axes of the conventional cell.", "The remaining notes are on the crystal's structure and ground state.", "In a wide-gap oxide of Ti, V, Nb, Ta, Mo or W, the gap in r²SCAN is typically 0 to 15% below the measured edge of absorption, by our tests.", "r²SCAN can choose the wrong magnetic order, or give one to a crystal that really has none."], "caution": "The crystal's structure or ground state is in some doubt; see the notes after the results.", "structure": {"cell": {"a": 7.173, "c": 6.311}, "sites": [["Gd", "2a", 0, 0, 0], ["Y", "2c", 0, 0.5, 0.25], ["V", "2b", 0, 0, 0.5], ["V", "2d", 0, 0.5, 0.75], ["O", "8i", 0.1843, 0, 0.6713], ["O", "8i", 0.318, 0, 0.0759]], "relaxed_in": "r²SCAN", "starting_structure": "a calculated one from the Materials Project"}, "values": {"conductivity_W_per_m_K": 7.8, "conductivity_by_axis_W_per_m_K": {"a": 7.2, "b": 7.2, "c": 8.8}, "isotopically_pure_conductivity_W_per_m_K": 7.8, "conductivity_in_100_nm_grains_W_per_m_K": 5.3, "conductivity_by_axis_within_one_100_nm_grain_W_per_m_K": {"a": 4.9, "b": 4.9, "c": 6.2}, "frequency_below_which_heat_is_carried_in_100_nm_grains_cm-1": {"50%": 78, "90%": 277}, "percent_of_heat_by_the_lowest_three_branches_in_100_nm_grains": 71, "lattice_thermal_diffusivity_mm2_per_s": 3.4, "isochoric_heat_capacity_MJ_per_m3_K": 2.28, "heat_carriers": {"median_free_path_nm": 33, "median_speed_km_per_s": 3.2, "median_lifetime_ps": 9.6, "percent_of_heat_capacity_that_carries_half_the_heat": 1.3}, "frequency_below_which_heat_is_carried_cm-1": {"50%": 68, "90%": 184}, "percent_of_heat_by_frequency_cm-1": {"0 to 50": 29, "50 to 100": 46, "100 to 150": 10, "150 to 200": 6, "200 to 250": 1, "250 to 300": 1, "300 to 350": 3, "over 350": 4}, "percent_of_heat_by_branch": {"1": 35, "2": 26, "3": 19, "4": 2, "5": 1, "6": 1, "7 to 36": 15}, "modes_that_carry_the_most_heat": [{"branch": 3, "at": "q = (1/7, 0, 0)", "equivalent_wavevectors": 4, "frequency_cm-1": 46, "speed_km_per_s": 6.8, "lifetime_ps": 26, "percent_of_heat": 4.0}, {"branch": 3, "at": "q = (1/7, 0, 1/7)", "equivalent_wavevectors": 8, "frequency_cm-1": 69, "speed_km_per_s": 6.8, "lifetime_ps": 12, "percent_of_heat": 3.6}, {"branch": 1, "at": "q = (1/7, 0, 1/7)", "equivalent_wavevectors": 8, "frequency_cm-1": 26, "speed_km_per_s": 2.8, "lifetime_ps": 56, "percent_of_heat": 2.9}, {"branch": 2, "at": "q = (1/7, 0, 1/7)", "equivalent_wavevectors": 8, "frequency_cm-1": 44, "speed_km_per_s": 4.4, "lifetime_ps": 20, "percent_of_heat": 2.5}, {"branch": 3, "at": "q = (1/7, 1/7, 1/7)", "equivalent_wavevectors": 8, "frequency_cm-1": 75, "speed_km_per_s": 6.3, "lifetime_ps": 11, "percent_of_heat": 2.4}, {"branch": 2, "at": "q = (1/7, 0, 0)", "equivalent_wavevectors": 4, "frequency_cm-1": 21, "speed_km_per_s": 3.1, "lifetime_ps": 74, "percent_of_heat": 2.4}, {"branch": 1, "at": "q = (1/7, 0, 0)", "equivalent_wavevectors": 4, "frequency_cm-1": 12, "speed_km_per_s": 1.7, "lifetime_ps": 230, "percent_of_heat": 2.4}, {"branch": 1, "at": "q = (2/7, 1/7, 1/7)", "equivalent_wavevectors": 16, "frequency_cm-1": 51, "speed_km_per_s": 4.2, "lifetime_ps": 14, "percent_of_heat": 2.3}], "heat_capacity_weighted_anharmonic_linewidth_percent_of_frequency": 2.0, "cubic_forces_at_classical_thermal_displacements_percent_of_harmonic": 14, "four_phonon_percent_of_heat_carrying_phonons_scattering": 7, "tunnelling_percent_of_conductivity": 5}, "ground_state": {"method": "r²SCAN", "program": "dft", "energy_above_hull_meV_per_atom": 1, "magnetic_order": "ferromagnetic", "kind_of_order_is_decided_in_this_method": false}, "notes_on_the_results": {"notes": ["The conductivity would be 8% higher without four-phonon scattering, and 1% higher in the relaxation-time approximation.", "Our own correction for the longest sound waves, which phono3py's mesh samples poorly, gives 12% of the conductivity.", "The grains' walls are taken to scatter every phonon. The conductivity in grains includes 0.36 W/(m K) of tunnelling, which was calculated again with the walls' scattering added to the modes' widths. The values by axis within one grain include tunnelling.", "Tunnelling isn't calculated again for the mean values without four-phonon scattering and with one isotope of each element, but is held at 0.35 W/(m K).", "By the fitted force constants, the lowest optical mode at Γ is 88 cm⁻¹, moving the atoms mostly perpendicular to c, with 100% of its kinetic energy on O (56% on O2 and 44% on O1); and the lowest mode of the waves that double the cell, at the zone-boundary point q = (0, 0, 1), is 53 cm⁻¹, moving the atoms mostly perpendicular to c, with 40% of its kinetic energy on Gd, 22% on O (12% on O2), 20% on V (11% on V2) and 18% on Y. A mode can be low because its atoms are heavy, so these shares needn't show which atom is held most loosely.", "A separate calculation of its harmonic spectrum, by frozen waves, found no imaginary mode at its own wavevectors.", "The remaining notes are on the crystal's structure and ground state.", "The magnetic order is undecided, since the lowest states are too close to rank with confidence."]}, "run_times": {"this_property": ["Drawing of randomly displaced supercells: 2 s on 4 vCPUs (Intel Xeon).", "r²SCAN single point, 84 runs (spin-polarised): from 8 s (36 atoms, 2×2×2 k-mesh) to 51 s (60 atoms, 9 k-points) on 16 vCPUs, summing to 30 min.", "r²SCAN single point, 38 runs (spin-polarised): from 28 s (36 atoms, 4 k-points) to 74 s (48 atoms, 4 k-points) on 4 vCPUs (Intel Xeon), summing to 30 min.", "PBEsol+U single point, 2 runs (12 atoms, spin-polarised): 11 s (4×4×4 k-mesh) and 48 s (256 k-points) on 4 vCPUs (Intel Xeon).", "PBEsol+U relaxation (12 atoms, 4×4×4 k-mesh, spin-polarised, 6 steps): 63 s on 4 vCPUs (Intel Xeon).", "PBEsol+U single point with band energies, 2 runs (12 atoms, 256 k-points, spin-polarised): 25 s (bands at 9 k-points) and 82 s (bands at 60 k-points) on 4 vCPUs (Intel Xeon).", "PBEsol+U DFPT permittivity and Born charges with their ground state (12 atoms, 5×5×5 k-mesh, further k-points of its own for the field's response, spin-polarised): 20 s on 16 vCPUs (Intel Xeon).", "phono3py and FourPhonon, phonon Boltzmann transport with three-phonon scattering and randomly sampled four-phonon processes, after a fit of force constants to given forces (12 atoms, 686 three-phonon q-points): 3.5 min on 16 vCPUs (AMD EPYC).", "Together these used 11 vCPU-hours."]}}